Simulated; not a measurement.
{"formula": "SrCaZn2", "space_group": "R3m", "property": "electric field gradients and quadrupole couplings", "method": {"name": "r²SCAN", "program": "dft", "known_error": "In our tests on 74 crystals, 83 quadrupole couplings of various elements lay typically 10% from the measured ones, and within 25% four times in five, though small ones can be far off."}, "notes": ["The gradients are for atoms at rest. Vzz is the tensor's principal value of largest size. A coupling is the size of eQVzz/h, for the isotope's tabulated quadrupole moment Q (Stone, IAEA, INDC(NDS)-0833, 2021). A site's number counts its element's sites in the structure's order."], "caution": "Some of these results are doubtful; see the notes after them.", "values": {"sites": {"Sr": {"Vzz_1e21_V_per_m2": -0.22, "asymmetry": 0.0, "isotope": "87Sr", "quadrupole_coupling_size_MHz": 1.62, "highest_NQR_line_MHz": 0.27}, "Ca": {"Vzz_1e21_V_per_m2": 0.9, "asymmetry": 0.0, "isotope": "43Ca", "quadrupole_coupling_size_MHz": 0.892, "highest_NQR_line_MHz": 0.191}, "Zn1": {"Vzz_1e21_V_per_m2": 6.54, "asymmetry": 0.0, "Vzz_axis": "along c", "isotope": "67Zn", "quadrupole_coupling_size_MHz": 19.3, "highest_NQR_line_MHz": 5.79}, "Zn2": {"Vzz_1e21_V_per_m2": 6.95, "asymmetry": 0.0, "Vzz_axis": "along c", "isotope": "67Zn", "quadrupole_coupling_size_MHz": 20.5, "highest_NQR_line_MHz": 6.15}}}, "structure": {"cell": {"a": 4.426, "c": 22.414}, "sites": [["Sr", "3a", 0, 0, 0], ["Ca", "3a", 0, 0, 0.1748], ["Zn", "3a", 0, 0, 0.4276], ["Zn", "3a", 0, 0, 0.7615]], "relaxed_in": "r²SCAN", "starting_structure": "a calculated one from the Alexandria database"}, "ground_state": {"method": "r²SCAN", "program": "dft", "energy_above_hull_meV_per_atom": 21, "magnetic_order": "none"}, "notes_on_the_results": {"notes": ["At Sr and Ca, a coarser mesh of k-points may change the gradient by up to a quarter, or by 0.04 × 10²¹ V/m² where it is small.", "The remaining notes are on the crystal's structure and ground state.", "No moments are counted, by the atomic spheres and the net moment, but the run that gives the ground state's energy is spin-polarised, which the real crystal may not be. Its spin density's absolute value adds up to 0.16 μB per atom. Other results here may be for a state without spin."]}, "run_times": {"this_property": ["r²SCAN single point with electric field gradients, 2 runs (4 atoms): 27 s (4,000 k-points) and 30 s (8,788 k-points) on 16 vCPUs (Intel Xeon)."]}}